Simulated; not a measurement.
{"formula": "BaRe2O8", "space_group": "P-3m1", "property": "spin–orbit splittings at the band edges", "method": {"name": "r²SCAN with spin–orbit coupling", "program": "dft", "known_error": "In our tests on 11 semiconductors with no atom heavier than tellurium, r²SCAN's split-off energies were typically 5% under the measured ones (in Carrier and Wei, arXiv:cond-mat/0403409), while its gaps are usually too narrow, and its spin splittings have had only one test against measurement (Sakano et al., arXiv:1205.3005)."}, "notes": ["The bands, and so the gap, were made self-consistent with spin–orbit coupling, with no atom moved.", "The crystal has an inversion, which with time reversal keeps every level twofold, so no band's spins are split.", "The remaining notes are on the crystal's structure and ground state.", "The gap in r²SCAN+rVV10 is typically 20 to 30% too narrow, by our tests."], "caution": "The crystal's structure or ground state is in some doubt; see the notes after the results.", "structure": {"cell": {"a": 6.796, "c": 4.848}, "sites": [["Ba", "1a", 0, 0, 0], ["Re", "2d", "1/3", "2/3", 0.3945], ["O", "2d", "1/3", "2/3", 0.7479], ["O", "6i", 0.1934, 0.8066, 0.2842]], "relaxed_in": "r²SCAN+rVV10", "starting_structure": "a calculated one, made by putting other elements into a structure from the Materials Project or the Crystallography Open Database and relaxing it with the learned potential PET-OMat"}, "values": {"r²SCAN_gap_without_the_coupling_eV": 4.41, "r²SCAN_gap_with_the_coupling_eV": 4.37, "valence_top_at": "H", "conduction_bottom_at": "A", "valence_spin_splitting_meV": 0, "valence_spin_splitting_coefficient_α_eV_Å": 0, "conduction_spin_splitting_meV": 0, "conduction_spin_splitting_coefficient_α_eV_Å": 0}, "ground_state": {"method": "r²SCAN+rVV10", "program": "dft", "energy_above_hull_meV_per_atom": 54, "magnetic_order": "none"}, "notes_on_the_results": {"notes": ["Without the coupling, neither edge is a threefold level that lies clear of the other bands, so no split-off energy is given.", "The remaining notes are on the crystal's structure and ground state.", "The crystal's relaxation moved far from the starting structure.", "The crystal lies 54 meV per atom above another structure of this formula, one built by analogy with a form of PbRe₂O₈, in space group P31m."]}, "run_times": {"this_property": ["r²SCAN single point, 2 runs (11 atoms): 6 s (60 k-points) and 6 s (243 k-points) on 4 vCPUs (AMD EPYC).", "r²SCAN single point with band energies, 2 runs (11 atoms, 60 k-points): 6 s (bands at 41 k-points) and 7 s (bands at 51 k-points) on 4 vCPUs (AMD EPYC).", "r²SCAN+SOC single point with band energies (11 atoms, 60 k-points, with a search for the band edges over many further k-points): 7 s on 16 vCPUs (AMD EPYC).", "Together these used 3.5 vCPU-minutes."]}}